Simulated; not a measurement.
{"formula": "SbN2H6F5", "space_group": "Pnma", "property": "orbital make-up of the electronic states", "method": {"name": "r²SCAN+rVV10, with Löwdin's projections of the states", "program": "our DFT code", "known_error": "In our tests on 61 crystals, our DFT code and VASP agreed within 0.05 eV on a centre and 1 point on a share nine times in ten, but another choice of orbitals often changes a share by 10 to 60% of itself, and typically moves a centre by 0.1 eV, or by 0.3 for an early metal's d and 0.7 for a metal's p."}, "notes": ["Our DFT code projects the states on free atoms' orbitals, made orthogonal by Löwdin's method, and our own script averages over energy, so counts and shares are approximate.", "A shell's centre is the mean energy of the middle 80% of its filled states, over all its element's atoms, and its marks are the means around their 10% and 90% points. Its count includes its share of the bonds, so a formally empty shell has one too.", "What a shell has below the lowest energy that is counted, as in the 2s bands of N, O and F, is left out, so its count can be short.", "Energies are from the valence-band top, and states are counted down to −12 eV, or −17 for Sb 5s. A shell may have gaps between its marks, so its centre is a mean and needn't be a level. Weight in a distant band can pull a mark far out, and the centre too.", "The shares of the highest filled and the lowest empty state are means over any states that are degenerate with them. Those within 0.3 eV can differ, since a flatter band nearby can outweigh that state.", "The rest of the states lies in shells that aren't named, such as most elements' outer s, or in no orbital, as between the atoms.", "These states are calculated without spin–orbit coupling, which would split Sb 5p.", "The remaining notes are on the crystal's structure and ground state.", "In a crystal of molecules, the gap in r²SCAN+rVV10 was typically 35 to 45% narrower than by G₀W₀ in our tests."], "values": {"filled_shells": {"Sb 5s": {"electrons_per_atom": 1.7, "centre_eV": -4.87, "lower_mark_eV": -8.3, "upper_mark_eV": -0.1}, "Sb 5p": {"electrons_per_atom": 1.2, "centre_eV": -3.65, "lower_mark_eV": -4.9, "upper_mark_eV": -0.2}, "N 2p": {"electrons_per_atom": 3.8, "centre_eV": -7.6, "lower_mark_eV": -9.3, "upper_mark_eV": -3.6}, "H 1s": {"electrons_per_atom": 0.4, "centre_eV": -7.45, "lower_mark_eV": -9.3, "upper_mark_eV": -5.5}, "F 2p": {"electrons_per_atom": 5.6, "centre_eV": -3.02, "lower_mark_eV": -5.3, "upper_mark_eV": -1.9}}, "shares_within_0.3_eV_of_the_valence_band_top_percent": {"F 2p": 50, "Sb 5s": 33, "Sb 5p": 14, "N 2p": 1, "the rest": 2}, "shares_within_0.3_eV_of_the_conduction_band_bottom_percent": {"Sb 5p": 71, "F 2p": 14, "Sb 5s": 2, "H 1s": 1, "N 2p": 1, "the rest": 10}, "shares_of_the_highest_filled_state_percent": {"F 2p": 49, "Sb 5s": 33, "Sb 5p": 15, "N 2p": 2, "the rest": 1}, "shares_of_the_lowest_empty_state_percent": {"Sb 5p": 75, "F 2p": 14, "H 1s": 1, "the rest": 10}}, "structure": {"cell": {"a": 5.515, "b": 12.684, "c": 7.02}, "sites": [["Sb", "4c", 0.0803, 0.25, 0.0154], ["N", "8d", 0.1003, 0.0356, 0.5109], ["H", "8d", 0.0816, 0.0951, 0.4119], ["H", "8d", 0.0991, 0.0652, 0.6516], ["H", "8d", 0.2589, -0.0065, 0.4802], ["F", "4c", 0.3956, 0.25, 0.8907], ["F", "8d", 0.066, 0.0891, 0.8682], ["F", "8d", 0.2448, 0.1486, 0.2001]], "relaxed_in": "r²SCAN+rVV10", "starting_structure": "a measured one from the Crystallography Open Database"}, "ground_state": {"method": "r²SCAN+rVV10", "program": "our DFT code", "energy_above_hull_meV_per_atom": 81, "magnetic_order": "none"}, "run_times": {"this_property": ["Our DFT code, r²SCAN+rVV10 single point with density of states (56 atoms, 60 k-points, 400-point k-mesh for the density of states): 43 s on 16 vCPUs (AMD EPYC)."]}}